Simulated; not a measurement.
{"formula": "Ac2Au3Al4Ge", "space_group": "P-4m2", "property": "relaxed structure and formation energy", "method": {"name": "r²SCAN", "program": "our DFT code", "known_error": "On alloys and other crystals with few anions or none in our tests, it missed measured formation enthalpies by 0.05 eV per atom and volumes by 1.5% on average."}, "notes": ["A learned potential took the relaxation's first steps, and DFT finished it. No distortion of lower symmetry was looked for, except any that an order of spins or orbitals brings, so the crystal may be unstable against one.", "The values with spin–orbit coupling rest on a further run, with no atom moved. All the others leave it out. In our tests on six compounds, our DFT code and VASP differed by 0.01 eV per atom on average in the coupling's effect on the formation energy.", "The hull is built from a list of measured and predicted phases of these elements, in the same method. Most of those were relaxed by a learned potential and then loosely by DFT, which in a few left the potential's cell as it was.", "In our tests the cohesive energies of 22 transition metals missed by 0.4 eV per atom on average, and a compound carries its elements' errors in proportion.", "The states at the Fermi level are averaged over about 0.1 eV.", "A label such as Au1 counts that element's sites, in the structure's order.", "The formation energy is relative to fcc Ac, fcc Au, fcc Al and diamond Ge.", "Our list of phases has no other structure of this formula, so none was compared.", "Actinium has no stable isotope, so this crystal is radioactive."], "values": {"formation_energy_eV_per_atom": -0.753, "energy_above_hull_meV_per_atom": 0, "cohesive_energy_eV_per_atom": 4.31, "band_gap_eV": 0.0, "states_at_fermi_level_per_eV_per_atom": 0.36, "unenhanced_sommerfeld_coefficient_mJ_per_K2_per_mol_of_atoms": 0.85, "density_g_per_cm3": 9.38, "volume_Å3_per_atom": 21.71, "magnetic_order": "none", "formation_energy_with_spin_orbit_eV_per_atom": -0.78, "band_gap_with_spin_orbit_eV": 0.0, "states_at_fermi_level_with_spin_orbit_per_eV_per_atom": 0.37, "dimensions_of_bonding": 3, "is_polar": false, "nearest_neighbours_Å": {"Au–Al": 2.57, "Al–Ge": 2.64, "Ac–Al": 3.45}, "neighbours": {"Ac": "8 Al (4 at 3.45 and 4 at 3.50 Å), 6 Au (2 at 3.46 and 4 at 3.47 Å) and 2 Ge at 3.46 Å", "Au1": "4 Al at 2.64 Å, 4 Ge at 3.21 Å and 4 Ac at 3.46 Å", "Au2": "5 Al (1 at 2.57 and 4 at 2.64 Å) and 4 Ac at 3.47 Å", "Al1 and Al2": "4 Au at 2.64 Å, 4 Al at 3.21 Å and 4 Ac at 3.50 Å", "Al3": "3 Au (1 at 2.57 and 2 at 2.64 Å), 2 Ge at 2.64 Å and 4 Ac at 3.45 Å", "Ge": "4 Al at 2.64 Å, 4 Au at 3.21 Å and 4 Ac at 3.46 Å [distorted cuboctahedron]"}, "lowest_mixture_of_other_formulas": [{"formula": "AcAuAl3", "space_group": "I4mm", "share_of_atoms": 0.273, "formation_energy_eV_per_atom": -0.673, "structure_is_by_analogy": true}, {"formula": "AcAu4Al8Ge", "space_group": "I4/mmm", "share_of_atoms": 0.255, "formation_energy_eV_per_atom": -0.58, "structure_is_by_analogy": true}, {"formula": "AcAuGe", "space_group": "P6_3/mmc", "share_of_atoms": 0.245, "formation_energy_eV_per_atom": -0.951, "structure_is_by_analogy": true}, {"formula": "AcAu2Al2", "space_group": "I4/mmm", "share_of_atoms": 0.227, "formation_energy_eV_per_atom": -0.809, "structure_is_from": "Alexandria"}], "energy_above_that_mixture_meV_per_atom": -4}, "structure": {"cell": {"a": 4.538, "c": 10.538}, "sites": [["Ac", "2g", 0, 0.5, 0.2477], ["Au", "1a", 0, 0, 0], ["Au", "2g", 0, 0.5, 0.6276], ["Al", "1c", 0.5, 0.5, 0.5], ["Al", "1d", 0, 0, 0.5], ["Al", "2g", 0, 0.5, 0.8717], ["Ge", "1b", 0.5, 0.5, 0]], "relaxed_in": "r²SCAN", "before_relaxation": {"source": "a calculated one from the Alexandria database", "space_group": "P-4m2", "cell": {"a": 4.578, "c": 10.513}, "sites": [["Ac", "2g", 0, 0.5, 0.2463], ["Au", "1a", 0, 0, 0], ["Au", "2g", 0, 0.5, 0.6271], ["Al", "1c", 0.5, 0.5, 0.5], ["Al", "1d", 0, 0, 0.5], ["Al", "2g", 0, 0.5, 0.873], ["Ge", "1b", 0.5, 0.5, 0]]}}, "notes_on_the_results": {"notes": ["No lower state came from starting with parallel spins."]}, "run_times": {"relaxation_and_ground_state": ["The learned potential PET-MAD, first guess at the structure, which DFT may not use (10 atoms): 8 s on 4 vCPUs (Intel Xeon).", "Our DFT code, r²SCAN single point, 5 runs (10 atoms): from 21 s (144 k-points, light settings) to 72 s (144 k-points, spin-polarised, light settings) on 4 vCPUs (Intel Xeon), summing to 3.6 min.", "Our DFT code, r²SCAN relaxation, 2 runs (10 atoms): 47 s (384 k-points, 4 steps) and 54 s (192 k-points, 5 steps) on 16 vCPUs (Intel Xeon).", "Our DFT code, r²SCAN single point with band energies (10 atoms, 196 k-points, bands at 121 k-points): 22 s on 16 vCPUs (Intel Xeon).", "Our DFT code, r²SCAN single point with density of states (10 atoms, 147 k-points, 1,176-point k-mesh for the density of states): 23 s on 16 vCPUs (Intel Xeon).", "Our DFT code, r²SCAN+SOC single point with density of states (10 atoms, 147 k-points, 1,176-point k-mesh for the density of states): 3.6 min on 16 vCPUs (Intel Xeon).", "Together these used 1.9 vCPU-hours."]}}